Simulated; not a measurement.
{"formula": "La3In4Ga2", "space_group": "C2/m", "property": "plasma frequency and Fermi velocity", "method": {"name": "r²SCAN", "program": "The DFT code and BoltzTraP2 26.3.1", "known_error": "In our tests on 28 metals, its plasma frequencies missed the measured ones by 13% in the median and were mostly too high, most of all in the magnets Fe and FeSn, at 1.7 and 2.6 times the measured."}, "notes": ["BoltzTraP2 interpolated the bands from 224 irreducible k-points. The sums over the Fermi surface are at 300 K, without spin–orbit coupling. The plasma frequency is Drude's, unscreened. All electrons are taken to have one mean free path λ, which isn't calculated. Correlations that make electrons heavier are left out."], "structure": {"cell": {"a": 12.094, "b": 4.606, "c": 9.21, "beta": 101.87}, "sites": [["La", "2a", 0, 0, 0], ["La", "4i", 0.3302, 0, 0.338], ["In", "4i", 0.0429, 0, 0.3693], ["In", "4i", 0.2894, 0, 0.9447], ["Ga", "4i", 0.367, 0, 0.6965]], "relaxed_in": "r²SCAN", "starting_structure": "a calculated one from the Alexandria database"}, "values": {"plasma_frequency_eV": 3.02, "rms_fermi_velocity_1e5_m_per_s": 4.28, "resistivity_times_mean_free_path_1e-16_ohm_m2": 24.4, "lowest_plasma_frequency_eV": 2.88, "highest_plasma_frequency_eV": 3.2, "resistivity_times_mean_free_path_along_best_axis_1e-16_ohm_m2": 21.8, "resistivity_times_mean_free_path_along_worst_axis_1e-16_ohm_m2": 26.7}, "ground_state": {"method": "r²SCAN", "program": "dft", "energy_above_hull_meV_per_atom": 36, "magnetic_order": "none"}, "notes_on_the_results": {"notes": ["The plasma frequency is 3.20 eV along b, 2.97 at 15° from a and 2.88 at 15° from the normal to the ab plane, with a root mean square of 3.02. On their own k-mesh, these sums have 0.53 states per eV and atom at the Fermi level.", "The resistivity times λ is 21.8 × 10⁻¹⁶ Ω m² along b, 25.1 at 18° from a and 26.7 at 18° from the normal to the ab plane, with a harmonic mean of 24.4."]}, "run_times": {"this_property": ["r²SCAN single point with band energies, 3 runs (9 atoms, 200 k-points): from 11 s (bands at 86 k-points) to 21 s (bands at 320 k-points) on 16 vCPUs (AMD EPYC), summing to 49 s.", "BoltzTraP2, band interpolation and Boltzmann transport, 2 runs (9 atoms, 5 bands): 3 s (86 irreducible k-points) and 4 s (224 irreducible k-points) on 4 vCPUs (Intel Xeon).", "Together these used 14 vCPU-minutes."]}}